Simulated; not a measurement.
{"formula": "KRuAsO6", "space_group": "P312", "property": "Bader charges", "method": {"name": "r²SCAN, with Bader's analysis of the density", "program": "our DFT code", "known_error": "In our tests on over 100 crystals, our DFT code's and VASP's mean charges of an element differed by 0.01 e in the median, and by about 0.3 e at most, in perchlorates, where our DFT code's match a calculation with all the electrons."}, "notes": ["A Bader charge is not an oxidation state: in a salt it's usually smaller, and in an alloy it also counts how the atoms share the space.", "Our own script averages the atoms' charges, and gives any maximum of the density on a bond between two like atoms of a non-metal or metalloid to those atoms."], "caution": "The crystal's structure or ground state is in some doubt; see the notes after the results.", "structure": {"cell": {"a": 5.06, "c": 5.861}, "sites": [["K", "1a", 0, 0, 0], ["Ru", "1d", "1/3", "2/3", 0.5], ["As", "1f", "2/3", "1/3", 0.5], ["O", "6l", 0.4208, 0.0077, 0.6864]], "relaxed_in": "r²SCAN", "starting_structure": "a calculated one from the Alexandria database"}, "values": {"mean_charges_e": {"K": 0.91, "Ru": 2.19, "As": 2.77, "O": -0.98}, "mean_basin_volumes_Å3": {"K": 20.8, "Ru": 9.8, "As": 6.4, "O": 15.2}}, "ground_state": {"method": "r²SCAN", "program": "our DFT code", "energy_above_hull_meV_per_atom": 68, "magnetic_order": "none"}, "notes_on_the_results": {"notes": ["The remaining notes are on the crystal's structure and ground state.", "Started from a learned potential's guess instead, DFT relaxes the crystal into another form, with space group C2 and 14.46 Å³ per atom, which is 15 meV per atom lower, and which the energy above the hull doesn't count.", "In r²SCAN, a gap as narrow as this crystal's is often half the real one, or less."]}, "run_times": {"this_property": ["Our DFT code, r²SCAN single point with Bader charges (9 atoms, 448 k-points): 18 s on 4 vCPUs (Intel Xeon)."]}}